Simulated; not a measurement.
{"material": "amorphous Ga₀.₈Si₀.₂O₁.₁₆N₀.₂₉ on GaN", "family": "amorphous insulators on GaN and silicon carbide", "design": {"channel": "GaN", "host": "Ga", "guest": "Si", "share": 0.2, "nitrogen": 0.2}, "what": "one cell of amorphous Ga₀.₈Si₀.₂O₁.₁₆N₀.₂₉", "formula": "Ga41N15O59Si10", "method": "Quenched from the melt with the learned potential PET-MAD, which also gave the vibrations, and relaxed with its cell in r²SCAN (our DFT code). The gap with vibrations is from one snapshot, so its difference from the gap at rest is noisy. A gap is at Γ. It passes over one filled level for every 20 anions, and up to as many empty ones that are spread over fewer than ten atoms. The optical permittivity is from r²SCAN in VASP.", "check_against_measurements": {"summary": "Barriers for holes were compared with 18 photoemission values from three groups, mostly of simple oxides on GaN. A change of insulator within one group's values was 0.63 eV off, against 1.03 eV for predicting no change, but among the metal oxides alone it was hardly better than predicting no change. Barriers for electrons failed the same check (1.6 eV off, no better than no change), and oxynitrides, the interface's own dipole and the other properties are unchecked.", "properties": {"barrier for holes": {"bar": "missed, with an error in a change of 0.63 eV, where 0.5 was allowed and predicting no change gives 1.03", "least_change_taken_as_resolved": "0.65 eV"}}, "failed": {"barrier for electrons": "an error in a change of 1.63 eV, against a bar of 0.50 and 1.60 for predicting no change"}}, "known_limit": "Against 12 measured cases on GaN and SiC, ten of this method's conduction edges were within about 0.8 eV, as often high as low. MgO's was about 3 eV too low, and that of an oxide of Al and Ti 1.5 eV too high. So a change in the barrier for electrons between insulators was no better than predicting none.", "caveats": ["By our own rule, a cell is partly crystallised if its cations' strongest Bragg peak is over half a perfect crystal's. Glassy ones have 0.15 to 0.4 of it, and some lie between.", "The hybrid's gaps of these glasses can miss those of real films by about 2 eV either way. Silica's is 9.9 eV against a measured 8.9 (Afanas'ev and Stesmans, 2000), and MgO's barriers on GaN are 2.3 eV for holes and 0.1 for electrons, against a measured 1.2 and 2.8 (Supardan and colleagues, 2019)."], "quench_ps": 13.8, "partly_crystallised": false, "density_g_cm3": 4.308, "optical_permittivity_zz": 3.322, "gap_ev": {"r2scan": 2.37, "hse06": 3.407, "dielectric_dependent_pbe0": 4.622, "dielectric_dependent_pbe0_with_vibrations": 4.289}, "cations": {"Ga": {"anions_around": 4.171, "median_bond_angstrom": 1.901}, "Si": {"anions_around": 4.0, "median_bond_angstrom": 1.645}}, "largest_force_left_ev_angstrom": 0.072, "structure_from_learned_potential": {"lattice_angstrom": [[12.12, 0.0, 0.0], [0.0, 12.12, 0.0], [0.0, 0.0, 12.12]], "sites_fractional": [["O", 0.4265, 0.344, 0.7172], ["O", 0.4904, 0.8797, 0.12], ["O", 0.0846, 0.1465, 0.5273], ["N", 0.4083, 0.366, 0.9975], ["Ga", 0.8715, 0.3577, 0.3635], ["O", 0.7957, 0.211, 0.8497], ["Ga", 0.4401, 0.8564, 0.2592], ["O", 0.5232, 0.386, 0.4696], ["Ga", 0.2878, 0.3823, 0.6417], ["O", 0.9113, 0.974, 0.8357], ["O", 0.7061, 0.369, 0.3392], ["O", 0.5138, 0.9458, 0.7246], ["Ga", 0.0063, 0.4935, 0.5643], ["N", 0.8805, 0.3601, 0.2036], ["Ga", 0.4567, 0.0872, 0.7447], ["O", 0.1243, 0.3075, 0.3413], ["Ga", 0.805, 0.0452, 0.1259], ["Ga", 0.5572, 0.4225, 0.0397], ["Ga", 0.6883, 0.1739, 0.7459], ["Ga", 0.5618, 0.122, 0.2268], ["Si", 0.5253, 0.6649, 0.4141], ["Si", 0.2, 0.3553, 0.4398], ["Ga", 0.9682, 0.8071, 0.1881], ["Ga", 0.3173, 0.1441, 0.5823], ["O", 0.1039, 0.2826, 0.1213], ["Ga", 0.406, 0.324, 0.3495], ["Ga", 0.0849, 0.9899, 0.5297], ["O", 0.8094, 0.7725, 0.9544], ["Ga", 0.0258, 0.6541, 0.3857], ["O", 0.8976, 0.9518, 0.2101], ["O", 0.6159, 0.5689, 0.3783], ["Ga", 0.2514, 0.0336, 0.3368], ["O", 0.895, 0.363, 0.9878], ["N", 0.4787, 0.1269, 0.0923], ["Si", 0.6553, 0.5023, 0.7918], ["O", 0.123, 0.9134, 0.8697], ["Ga", 0.2642, 0.5563, 0.4857], ["Ga", 0.6505, 0.9495, 0.648], ["O", 0.6846, 0.2919, 0.6443], ["O", 0.4055, 0.6108, 0.3816], ["O", 0.4472, 0.6908, 0.7672], ["O", 0.7421, 0.0576, 0.6759], ["Ga", 0.959, 0.2664, 0.0951], ["Ga", 0.7732, 0.3551, 0.9009], ["N", 0.2967, 0.0946, 0.7405], ["O", 0.7178, 0.1461, 0.2167], ["O", 0.9677, 0.4124, 0.6895], ["N", 0.1875, 0.6563, 0.3978], ["O", 0.1905, 0.3232, 0.7421], ["O", 0.0774, 0.95, 0.6689], ["N", 0.1504, 0.4455, 0.5338], ["Ga", 0.922, 0.1198, 0.8855], ["Si", 0.5918, 0.4386, 0.3632], ["O", 0.979, 0.7989, 0.3431], ["O", 0.6469, 0.3118, 0.0834], ["N", 0.6174, 0.4051, 0.8907], ["O", 0.485, 0.5623, 0.0485], ["O", 0.6516, 0.6209, 0.8512], ["N", 0.4877, 0.1576, 0.6008], ["Si", 0.624, 0.8957, 0.3901], ["N", 0.1613, 0.9354, 0.413], ["Ga", 0.7347, 0.2994, 0.201], ["Ga", 0.8904, 0.9239, 0.366], ["Si", 0.7822, 0.6897, 0.0549], ["O", 0.8737, 0.425, 0.4977], ["Ga", 0.4859, 0.3199, 0.8554], ["Si", 0.0222, 0.9066, 0.7808], ["N", 0.6937, 0.003, 0.0257], ["Ga", 0.4996, 0.0842, 0.4617], ["O", 0.3435, 0.5274, 0.6117], ["O", 0.0284, 0.5685, 0.2595], ["O", 0.568, 0.9974, 0.3174], ["O", 0.6519, 0.7213, 0.0834], ["N", 0.2392, 0.5635, 0.145], ["O", 0.7524, 0.8781, 0.3901], ["O", 0.8539, 0.7185, 0.1606], ["Si", 0.9516, 0.157, 0.5026], ["O", 0.9741, 0.6297, 0.5208], ["Ga", 0.4733, 0.5992, 0.6532], ["Ga", 0.9013, 0.4811, 0.0934], ["Ga", 0.3605, 0.2344, 0.0687], ["Ga", 0.3897, 0.9907, 0.0794], ["O", 0.9018, 0.2137, 0.3946], ["N", 0.0488, 0.1834, 0.8312], ["O", 0.0942, 0.7402, 0.1415], ["Ga", 0.8226, 0.8252, 0.8165], ["Ga", 0.5607, 0.6632, 0.9647], ["O", 0.7812, 0.556, 0.0403], ["Ga", 0.2508, 0.9823, 0.8459], ["O", 0.4974, 0.1942, 0.3467], ["N", 0.5531, 0.1702, 0.8427], ["Ga", 0.5351, 0.3108, 0.6029], ["O", 0.5062, 0.4099, 0.2627], ["O", 0.1611, 0.116, 0.2524], ["O", 0.2925, 0.4348, 0.373], ["Ga", 0.5916, 0.111, 0.9827], ["Ga", 0.296, 0.625, 0.2747], ["O", 0.7798, 0.451, 0.7685], ["Ga", 0.2115, 0.8036, 0.3817], ["O", 0.9309, 0.0187, 0.4799], ["N", 0.2976, 0.2798, 0.5106], ["Si", 0.1701, 0.2449, 0.2294], ["O", 0.5273, 0.6864, 0.5445], ["O", 0.5879, 0.9529, 0.5092], ["Si", 0.0973, 0.6041, 0.1465], ["O", 0.3047, 0.275, 0.2123], ["Ga", 0.2029, 0.201, 0.8398], ["O", 0.3518, 0.9865, 0.2319], ["O", 0.9059, 0.1316, 0.045], ["O", 0.2703, 0.1674, 0.9691], ["Ga", 0.3393, 0.4948, 0.0574], ["O", 0.0309, 0.5418, 0.0503], ["O", 0.3576, 0.9509, 0.941], ["Ga", 0.0353, 0.2805, 0.7158], ["Ga", 0.8252, 0.3621, 0.634], ["O", 0.5831, 0.4968, 0.6801], ["O", 0.6943, 0.826, 0.7302], ["O", 0.3481, 0.0516, 0.4588], ["Ga", 0.6207, 0.87, 0.0434], ["O", 0.9096, 0.2212, 0.6157], ["N", 0.5444, 0.7888, 0.3506], ["O", 0.3097, 0.7794, 0.2644], ["O", 0.5443, 0.8085, 0.9263], ["O", 0.9571, 0.7912, 0.7619], ["Ga", 0.5403, 0.8047, 0.7775]]}, "structure_after_r2scan": {"lattice_angstrom": [[11.717, 0.413, 0.356], [0.413, 12.547, 0.082], [0.356, 0.082, 11.281]], "sites_fractional": [["O", 0.4266, 0.3622, 0.7024], ["O", 0.502, 0.8869, 0.0551], ["O", 0.0837, 0.0956, 0.5465], ["N", 0.432, 0.3752, 0.9881], ["Ga", 0.9621, 0.3417, 0.3429], ["O", 0.7926, 0.1928, 0.855], ["Ga", 0.4296, 0.8355, 0.2039], ["O", 0.5217, 0.3956, 0.4492], ["Ga", 0.2705, 0.3772, 0.6688], ["O", 0.9387, 0.9996, 0.7906], ["O", 0.724, 0.385, 0.3343], ["O", 0.512, 0.9641, 0.7634], ["Ga", 0.0107, 0.4889, 0.5886], ["N", 0.9146, 0.3348, 0.1845], ["Ga", 0.4546, 0.1052, 0.7337], ["O", 0.1319, 0.3384, 0.3428], ["Ga", 0.8173, 0.042, 0.1377], ["Ga", 0.5786, 0.4328, 0.0471], ["Ga", 0.7063, 0.1663, 0.7093], ["Ga", 0.5754, 0.12, 0.2212], ["Si", 0.5125, 0.6765, 0.4159], ["Si", 0.2132, 0.3812, 0.4523], ["Ga", 0.9174, 0.7805, 0.2002], ["Ga", 0.2336, 0.1382, 0.5746], ["O", 0.1371, 0.304, 0.1039], ["Ga", 0.4302, 0.3384, 0.3185], ["Ga", 0.0716, 0.9426, 0.5057], ["O", 0.824, 0.7703, 0.0594], ["Ga", 0.008, 0.6487, 0.4089], ["O", 0.8811, 0.9312, 0.2232], ["O", 0.609, 0.5809, 0.3675], ["Ga", 0.2391, 0.0259, 0.3174], ["O", 0.9113, 0.3786, 0.9484], ["N", 0.4997, 0.1288, 0.0801], ["Si", 0.6728, 0.5152, 0.7646], ["O", 0.1191, 0.8836, 0.8482], ["Ga", 0.2468, 0.6184, 0.5308], ["Ga", 0.6337, 0.9282, 0.6435], ["O", 0.6793, 0.2968, 0.6291], ["O", 0.3922, 0.6184, 0.4063], ["O", 0.4625, 0.7263, 0.8414], ["O", 0.7244, 0.0359, 0.6548], ["Ga", 0.0055, 0.2424, 0.067], ["Ga", 0.77, 0.3271, 0.9221], ["N", 0.2762, 0.094, 0.7374], ["O", 0.7298, 0.1465, 0.2337], ["O", 0.9706, 0.3864, 0.6982], ["N", 0.1714, 0.6677, 0.396], ["O", 0.1974, 0.3424, 0.8135], ["O", 0.0562, 0.8642, 0.6353], ["N", 0.1778, 0.4783, 0.5611], ["Ga", 0.9307, 0.1104, 0.8853], ["Si", 0.6047, 0.4549, 0.3481], ["O", 0.9561, 0.7888, 0.3685], ["O", 0.6898, 0.3172, 0.0742], ["N", 0.6483, 0.4156, 0.8724], ["O", 0.4954, 0.5669, 0.0254], ["O", 0.7099, 0.6215, 0.8379], ["N", 0.4913, 0.1621, 0.5859], ["Si", 0.5829, 0.8935, 0.3938], ["N", 0.1425, 0.9232, 0.36], ["Ga", 0.7644, 0.2891, 0.2153], ["Ga", 0.8596, 0.9107, 0.3894], ["Si", 0.7573, 0.6664, 0.127], ["O", 0.9251, 0.4087, 0.4818], ["Ga", 0.5143, 0.3397, 0.8354], ["Si", 0.0026, 0.8816, 0.7707], ["N", 0.7171, 0.0044, 0.0267], ["Ga", 0.4701, 0.0855, 0.4551], ["O", 0.3066, 0.6405, 0.6683], ["O", 0.0239, 0.5466, 0.2827], ["O", 0.5467, 0.0034, 0.3168], ["O", 0.6287, 0.7129, 0.0932], ["N", 0.2372, 0.5485, 0.1475], ["O", 0.7164, 0.8777, 0.4052], ["O", 0.8143, 0.6768, 0.2509], ["Si", 0.9497, 0.1353, 0.508], ["O", 0.9621, 0.6223, 0.5597], ["Ga", 0.4552, 0.6586, 0.6888], ["Ga", 0.9067, 0.4646, 0.0899], ["Ga", 0.3923, 0.2459, 0.0547], ["Ga", 0.3871, 0.0225, 0.0529], ["O", 0.9431, 0.2007, 0.3857], ["N", 0.052, 0.2028, 0.8972], ["O", 0.0728, 0.7241, 0.1696], ["Ga", 0.774, 0.7591, 0.7791], ["Ga", 0.5802, 0.6697, 0.9403], ["O", 0.7676, 0.5423, 0.0832], ["Ga", 0.232, 0.9673, 0.8193], ["O", 0.4985, 0.2044, 0.3375], ["N", 0.56, 0.1839, 0.8259], ["Ga", 0.5301, 0.3015, 0.577], ["O", 0.5311, 0.4291, 0.2278], ["O", 0.1723, 0.1453, 0.2523], ["O", 0.312, 0.4331, 0.3683], ["Ga", 0.6197, 0.1075, 0.9571], ["Ga", 0.2934, 0.6075, 0.2851], ["O", 0.7702, 0.4822, 0.6658], ["Ga", 0.1669, 0.792, 0.2949], ["O", 0.9172, 0.0099, 0.4828], ["N", 0.2518, 0.2802, 0.543], ["Si", 0.192, 0.2666, 0.225], ["O", 0.5223, 0.7086, 0.551], ["O", 0.5282, 0.9403, 0.522], ["Si", 0.0918, 0.5881, 0.1598], ["O", 0.328, 0.2876, 0.2057], ["Ga", 0.2113, 0.1926, 0.8611], ["O", 0.3416, 0.9702, 0.1997], ["O", 0.9246, 0.1184, 0.0568], ["O", 0.3002, 0.1528, 0.9861], ["Ga", 0.3516, 0.5042, 0.0405], ["O", 0.0245, 0.5464, 0.0509], ["O", 0.3371, 0.9385, 0.9292], ["Ga", 0.0324, 0.3409, 0.8299], ["Ga", 0.8298, 0.3523, 0.6052], ["O", 0.5448, 0.5406, 0.7252], ["O", 0.7126, 0.8016, 0.6462], ["O", 0.3151, 0.0608, 0.4517], ["Ga", 0.6835, 0.8623, 0.0338], ["O", 0.8789, 0.2014, 0.6143], ["N", 0.5189, 0.7928, 0.3319], ["O", 0.3096, 0.7496, 0.2114], ["O", 0.6491, 0.8148, 0.8881], ["O", 0.9175, 0.7895, 0.8102], ["Ga", 0.4812, 0.8658, 0.8817]]}, "run_times": ["r²SCAN and HSE06 on the channel's crystal in our DFT code (4 atoms): 11 s on 16 vCPUs (Intel Xeon).", "melt, quench and vibrations of the glass with PET-MAD, 6 runs (125 atoms): 1,916 to 2,799 s each on 4 vCPUs (AMD EPYC).", "r²SCAN relaxation of the glass in our DFT code, 6 runs (125 atoms): 270 to 774 s each on 16 vCPUs (AMD EPYC, Intel Xeon).", "levels of the glass in our DFT code, once with HSE06 and twice with dielectric-dependent PBE0, 6 runs (125 atoms): 382 to 780 s each on 16 vCPUs (AMD EPYC).", "melt and quench of the insulator on the channel with PET-MAD, 10 runs (311 atoms): 1,179 to 1,653 s each on 16 vCPUs (AMD EPYC).", "r²SCAN relaxation of the stack in our DFT code, 10 runs (401 atoms): 376 to 906 s each on 16 vCPUs (AMD EPYC, Intel Xeon)."]}